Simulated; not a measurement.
{"film": "amorphous InGaZnO₄ (cooled at 270 K/ps)", "defect": "none", "method": "Plane-wave PAW DFT in VASP 6.6.1, with the potentials In_d, Ga_d_GW, Zn, O and H, at 450 eV, in a periodic amorphous cell of about 72 metal atoms, made self-consistent at the one k-point (¼, ¼, ¼). Each run begins with a rough one in PBEsol, which in a charged cell gives a BRMIX warning, as it starts from neutral atoms. Every run is a single point at a structure that r²SCAN relaxed in our DFT code, in a cell that a learned potential had quenched. The O K edge is the absorption of X-rays by one O's 1s electron, in the dipole approximation, as the mean of three polarisations. The cell is made self-consistent, without spin, with a whole 1s electron or half of one taken from that O and from the cell, in the meta-GGA r²SCAN or LAK. With that density held, the empty levels are found at four special k-points. A line's energy is its level, plus the cost in total energy of the whole hole in the same functional, plus one constant for each method, which puts crystalline ZnO's highest peak at 537.6 eV, the median of seven published spectra, which span 1.1 eV. Lines are Gaussians, 1 eV wide at half height, and there are no vibrations or excitations of a second electron. Everything is for 528 to 548 eV. The edge is where the cross-section first reaches 0.25 Mb, the mean energy is weighted by it, and a peak is a maximum that stands out by 3% of the highest. An initial-state shift is the depth of r²SCAN's 1s level with no hole, less the mean in the perfect cell. The O were drawn at random. In, Ga and Zn count as bonded to O within 2.65, 2.35 and 2.5 Å, and to H within 2.45, 2.2 and 2.25, and H to O within 1.3.", "film's_making": "The film is modelled by 8 cubic, periodic and stoichiometric cells of 168 atoms, with no surface and no hydrogen of their own. A learned potential cooled each from a melt, at 270 K/ps from 1,900 to 700 K, at no pressure. r²SCAN relaxed the cells to zero pressure, though a cube keeps a shear stress of about 1 GPa, and aged them: it put a vacancy (neutral, and +2) or a proton at each O, or a hydride beside each metal atom, relaxed, undid that and relaxed again, and kept any form that was over 0.04 eV lower with no O–O or metal–metal bond. A wider search can still find lower ones. A sputtered or ALD film isn't made so, and its structure may differ.", "known_errors": "At three sites in r²SCAN with a whole hole, a 3×3×3 mesh in place of the four k-points changed the cross-section by 1% on average, and moved the edge and peaks by at most 0.1 eV, though a faint peak can come or go. No larger cell was tried, and no second code has repeated a spectrum.", "lab_check": "Six measured peaks of crystalline β-Ga₂O₃, In₂O₃ and Mg(OH)₂ were compared with our nearest ones. On the scale that we had fixed beforehand, from the highest peaks of ZnO and MgO, r²SCAN's with a whole hole were 1.0 eV off on average, or 30% of the peaks' spacing, which misses our bar of 15%. That matched different peaks of MgO, so after seeing the spectra we set the scale here on ZnO alone. On it the miss is 0.5 eV (15%) with a whole hole in either functional, which is no fresh test. Half a hole does as well on the oxides, but gives no separate first peak in the hydroxide. The heights weren't checked, and we found no measured spectrum of a film like these or of a defect.", "series": "O K edges: perfect cells of amorphous InGaZnO₄ (cooled at 270 K/ps)", "cell": {"name": "cell 6", "atoms": "In24 Ga24 Zn24 O96", "side_Å": 12.91, "film's_density_g/cm³": 5.75}, "atoms": [{"O": "atom 166", "neighbours_(and_how_many_O_each_metal_has)": "Zn at 1.96 Å (4 O), Zn at 2.02 Å (4 O), Zn at 2.06 Å (4 O), In at 2.22 Å (5 O)", "initial-state_shift_in_r²SCAN_eV": 0.4, "cross-section_in_Mb_at_every_0.5_eV_from_528_eV": {"r²SCAN, whole hole": "0.00 0.00 0.00 0.00 0.00 0.02 0.06 0.17 0.38 0.58 0.84 1.13 1.23 1.13 0.90 0.73 0.73 0.72 0.65 0.55 0.48 0.46 0.48 0.56 0.63 0.62 0.55 0.47 0.37 0.32 0.35 0.39 0.43 0.43 0.37 0.33 0.32 0.30 0.29 0.31 0.33"}, "peaks_in_eV_(and_Mb)": {"r²SCAN, whole hole": "533.9 (1.23), 540.2 (0.64), 544.2 (0.43)", "r²SCAN, half a hole": "534.2 (1.29), 540.1 (0.78), 543.9 (0.52)", "LAK, whole hole": "533.7 (1.21), 540.2 (0.63), 544.3 (0.43)"}, "edge_eV": {"r²SCAN, whole hole": 531.7, "r²SCAN, half a hole": 531.48, "LAK, whole hole": 531.6}, "mean_energy_eV": {"r²SCAN, whole hole": 538.22, "r²SCAN, half a hole": 538.4, "LAK, whole hole": 538.14}}, {"O": "atom 87", "neighbours_(and_how_many_O_each_metal_has)": "Ga at 1.81 Å (4 O), In at 2.09 Å (6 O), In at 2.14 Å (6 O)", "initial-state_shift_in_r²SCAN_eV": -0.18, "cross-section_in_Mb_at_every_0.5_eV_from_528_eV": {"r²SCAN, whole hole": "0.00 0.00 0.00 0.00 0.00 0.01 0.04 0.08 0.17 0.37 0.67 0.91 1.05 1.10 1.01 0.79 0.69 0.70 0.71 0.68 0.64 0.67 0.75 0.80 0.72 0.60 0.52 0.45 0.39 0.36 0.34 0.31 0.29 0.29 0.30 0.31 0.31 0.30 0.29 0.32 0.36"}, "peaks_in_eV_(and_Mb)": {"r²SCAN, whole hole": "534.4 (1.10), 539.4 (0.80)", "r²SCAN, half a hole": "534.7 (1.12), 539.3 (0.99)", "LAK, whole hole": "534.5 (1.10), 536.9 (0.70), 539.4 (0.74)"}, "edge_eV": {"r²SCAN, whole hole": 532.25, "r²SCAN, half a hole": 532.19, "LAK, whole hole": 532.24}, "mean_energy_eV": {"r²SCAN, whole hole": 538.42, "r²SCAN, half a hole": 538.76, "LAK, whole hole": 538.43}}, {"O": "atom 101", "neighbours_(and_how_many_O_each_metal_has)": "Ga at 1.85 Å (4 O), Ga at 1.90 Å (4 O), Ga at 1.98 Å (5 O)", "initial-state_shift_in_r²SCAN_eV": 0.06, "cross-section_in_Mb_at_every_0.5_eV_from_528_eV": {"r²SCAN, whole hole": "0.00 0.00 0.00 0.00 0.00 0.00 0.01 0.03 0.08 0.18 0.36 0.61 0.96 1.24 1.08 0.86 0.98 1.12 1.01 0.83 0.69 0.73 0.83 0.86 0.74 0.58 0.49 0.42 0.35 0.33 0.35 0.34 0.34 0.34 0.36 0.37 0.38 0.36 0.32 0.29 0.28"}, "peaks_in_eV_(and_Mb)": {"r²SCAN, whole hole": "534.6 (1.24), 536.5 (1.12), 539.3 (0.86), 545.9 (0.38)", "r²SCAN, half a hole": "534.8 (1.01), 536.7 (1.26), 539.4 (1.12), 545.7 (0.46)", "LAK, whole hole": "534.5 (1.17), 536.4 (1.10), 539.3 (0.81), 545.6 (0.37)"}, "edge_eV": {"r²SCAN, whole hole": 532.71, "r²SCAN, half a hole": 532.88, "LAK, whole hole": 532.67}, "mean_energy_eV": {"r²SCAN, whole hole": 538.67, "r²SCAN, half a hole": 539.16, "LAK, whole hole": 538.66}}, {"O": "atom 96", "neighbours_(and_how_many_O_each_metal_has)": "Zn at 1.89 Å (4 O), Zn at 1.90 Å (4 O), Zn at 1.99 Å (4 O), Zn at 2.10 Å (5 O)", "initial-state_shift_in_r²SCAN_eV": -0.14, "cross-section_in_Mb_at_every_0.5_eV_from_528_eV": {"r²SCAN, whole hole": "0.00 0.00 0.00 0.00 0.00 0.01 0.03 0.09 0.22 0.41 0.59 0.73 0.77 0.73 0.70 0.89 1.07 1.02 0.91 0.86 0.86 0.85 0.74 0.56 0.42 0.39 0.43 0.45 0.46 0.48 0.51 0.52 0.49 0.45 0.41 0.40 0.38 0.38 0.37 0.37 0.35"}, "peaks_in_eV_(and_Mb)": {"r²SCAN, whole hole": "534.0 (0.77), 536.1 (1.08), 543.3 (0.52)", "r²SCAN, half a hole": "533.6 (0.79), 536.0 (1.09), 538.3 (1.13), 543.2 (0.62)", "LAK, whole hole": "534.0 (0.69), 536.0 (1.05), 543.4 (0.50)"}, "edge_eV": {"r²SCAN, whole hole": 532.07, "r²SCAN, half a hole": 532.14, "LAK, whole hole": 531.84}, "mean_energy_eV": {"r²SCAN, whole hole": 538.89, "r²SCAN, half a hole": 539.22, "LAK, whole hole": 538.82}}, {"O": "atom 132", "neighbours_(and_how_many_O_each_metal_has)": "Ga at 1.83 Å (4 O), Ga at 1.84 Å (4 O), In at 2.17 Å (5 O)", "initial-state_shift_in_r²SCAN_eV": 0.26, "cross-section_in_Mb_at_every_0.5_eV_from_528_eV": {"r²SCAN, whole hole": "0.00 0.00 0.00 0.00 0.00 0.00 0.01 0.04 0.10 0.23 0.46 0.77 0.94 0.98 0.96 0.95 0.88 0.70 0.71 0.90 1.04 1.03 0.84 0.73 0.68 0.57 0.47 0.40 0.40 0.37 0.33 0.33 0.32 0.31 0.28 0.28 0.30 0.31 0.31 0.33 0.34"}, "peaks_in_eV_(and_Mb)": {"r²SCAN, whole hole": "534.5 (0.98), 538.2 (1.06)", "r²SCAN, half a hole": "535.5 (1.04), 538.2 (1.25)", "LAK, whole hole": "534.7 (0.96), 538.2 (1.01)"}, "edge_eV": {"r²SCAN, whole hole": 532.56, "r²SCAN, half a hole": 532.53, "LAK, whole hole": 532.52}, "mean_energy_eV": {"r²SCAN, whole hole": 538.6, "r²SCAN, half a hole": 539.03, "LAK, whole hole": 538.6}}, {"O": "atom 86", "neighbours_(and_how_many_O_each_metal_has)": "Ga at 1.85 Å (4 O), Ga at 1.89 Å (4 O), In at 2.09 Å (5 O)", "initial-state_shift_in_r²SCAN_eV": 0.29, "cross-section_in_Mb_at_every_0.5_eV_from_528_eV": {"r²SCAN, whole hole": "0.00 0.00 0.00 0.00 0.00 0.00 0.01 0.05 0.13 0.27 0.56 0.95 1.16 1.28 1.18 0.91 0.70 0.63 0.61 0.62 0.65 0.62 0.51 0.46 0.43 0.39 0.38 0.43 0.51 0.50 0.45 0.46 0.51 0.48 0.47 0.44 0.38 0.38 0.38 0.40 0.45"}, "peaks_in_eV_(and_Mb)": {"r²SCAN, whole hole": "534.6 (1.28), 542.2 (0.52), 544.0 (0.51)", "r²SCAN, half a hole": "535.1 (1.28), 537.9 (0.84), 542.0 (0.58), 544.6 (0.60)", "LAK, whole hole": "534.5 (1.29), 542.2 (0.51), 544.0 (0.49)"}, "edge_eV": {"r²SCAN, whole hole": 532.45, "r²SCAN, half a hole": 532.43, "LAK, whole hole": 532.41}, "mean_energy_eV": {"r²SCAN, whole hole": 538.85, "r²SCAN, half a hole": 539.14, "LAK, whole hole": 538.78}}, {"O": "atom 109", "neighbours_(and_how_many_O_each_metal_has)": "In at 2.05 Å (5 O), Zn at 2.09 Å (5 O), In at 2.11 Å (5 O), In at 2.45 Å (6 O)", "initial-state_shift_in_r²SCAN_eV": -0.27, "cross-section_in_Mb_at_every_0.5_eV_from_528_eV": {"r²SCAN, whole hole": "0.00 0.00 0.00 0.00 0.01 0.03 0.09 0.24 0.46 0.76 0.88 0.67 0.65 0.80 0.84 0.82 0.82 0.75 0.63 0.60 0.65 0.66 0.68 0.74 0.75 0.64 0.52 0.45 0.38 0.31 0.29 0.30 0.29 0.28 0.28 0.28 0.31 0.34 0.35 0.34 0.34"}, "peaks_in_eV_(and_Mb)": {"r²SCAN, whole hole": "532.9 (0.89), 534.8 (0.84), 539.8 (0.76)", "r²SCAN, half a hole": "532.7 (0.85), 535.6 (0.95), 539.8 (0.99)", "LAK, whole hole": "532.8 (0.85), 534.8 (0.81), 539.7 (0.74)"}, "edge_eV": {"r²SCAN, whole hole": 531.53, "r²SCAN, half a hole": 531.45, "LAK, whole hole": 531.49}, "mean_energy_eV": {"r²SCAN, whole hole": 538.29, "r²SCAN, half a hole": 538.45, "LAK, whole hole": 538.29}}, {"O": "atom 75", "neighbours_(and_how_many_O_each_metal_has)": "Zn at 2.00 Å (4 O), In at 2.10 Å (6 O), In at 2.22 Å (6 O), In at 2.22 Å (6 O)", "initial-state_shift_in_r²SCAN_eV": -0.17, "cross-section_in_Mb_at_every_0.5_eV_from_528_eV": {"r²SCAN, whole hole": "0.00 0.00 0.00 0.00 0.00 0.02 0.05 0.12 0.24 0.45 0.79 1.23 1.38 1.10 0.79 0.56 0.44 0.50 0.63 0.75 0.80 0.77 0.69 0.61 0.58 0.58 0.56 0.49 0.41 0.37 0.34 0.33 0.31 0.28 0.25 0.26 0.28 0.31 0.35 0.38 0.39"}, "peaks_in_eV_(and_Mb)": {"r²SCAN, whole hole": "533.9 (1.39), 538.0 (0.80)", "r²SCAN, half a hole": "534.0 (1.41), 538.2 (0.97)", "LAK, whole hole": "533.8 (1.35), 538.0 (0.78)"}, "edge_eV": {"r²SCAN, whole hole": 532.02, "r²SCAN, half a hole": 531.94, "LAK, whole hole": 531.97}, "mean_energy_eV": {"r²SCAN, whole hole": 538.31, "r²SCAN, half a hole": 538.51, "LAK, whole hole": 538.29}}], "mean_spectrum_of_those_atoms": {"cross-section_in_Mb_at_every_0.5_eV_from_528_eV": {"r²SCAN, whole hole": "0.00 0.00 0.00 0.00 0.00 0.01 0.04 0.10 0.22 0.41 0.64 0.87 1.02 1.04 0.93 0.81 0.79 0.77 0.73 0.72 0.73 0.72 0.69 0.66 0.62 0.55 0.49 0.44 0.41 0.38 0.37 0.37 0.37 0.36 0.34 0.33 0.33 0.33 0.33 0.34 0.36", "r²SCAN, half a hole": "0.00 0.00 0.00 0.00 0.01 0.03 0.07 0.14 0.24 0.39 0.56 0.76 0.93 1.00 0.99 0.95 0.91 0.88 0.87 0.86 0.89 0.89 0.89 0.87 0.82 0.75 0.66 0.58 0.52 0.48 0.47 0.46 0.45 0.43 0.42 0.40 0.39 0.38 0.38 0.39 0.40", "LAK, whole hole": "0.00 0.00 0.00 0.00 0.00 0.01 0.05 0.12 0.25 0.43 0.67 0.88 0.99 1.00 0.89 0.78 0.77 0.74 0.70 0.69 0.69 0.69 0.66 0.63 0.59 0.53 0.48 0.44 0.40 0.37 0.36 0.37 0.37 0.35 0.34 0.33 0.33 0.33 0.33 0.34 0.35"}, "peaks_in_eV_(and_Mb)": {"r²SCAN, whole hole": "534.3 (1.05)", "r²SCAN, half a hole": "534.6 (1.01), 538.2 (0.90)", "LAK, whole hole": "534.3 (1.01)"}, "edge_eV": {"r²SCAN, whole hole": 532.08, "r²SCAN, half a hole": 532.03, "LAK, whole hole": 532.01}, "mean_energy_eV": {"r²SCAN, whole hole": 538.53, "r²SCAN, half a hole": 538.84, "LAK, whole hole": 538.5}}, "run_times": ["r²SCAN ground state, with core levels and field gradients, in VASP (168 atoms): 670 s on 16 vCPUs (Intel Xeon).", "r²SCAN single point with a core hole, and its absorption at that density, in VASP, 8 runs (168 atoms): 1,393 to 2,709 s each on 16 vCPUs (AMD EPYC, Intel Xeon).", "r²SCAN single point with half a core hole, and its absorption at that density, in VASP, 8 runs (168 atoms): 1,760 to 4,336 s each on 16 vCPUs (AMD EPYC, Intel Xeon).", "LAK single point with a core hole, and its absorption at that density, in VASP, 8 runs (168 atoms): 1,522 to 3,109 s each on 16 vCPUs (AMD EPYC, Intel Xeon).", "LAK ground state, with core levels and field gradients, in VASP (168 atoms): 645 s on 16 vCPUs (Intel Xeon)."]}